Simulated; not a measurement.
{"material": "amorphous SiO₂/largely crystalline HfO₂ with an oxide layer of 50% Mo and 50% Y", "family": "dipole layers between amorphous silica and largely crystalline hafnia", "design": {"dopant": "Y", "codopant": "Mo", "share": 50}, "added_cations_1e14_per_cm2": {"Mo": 3.63, "Y": 3.63}, "method": "Learned potentials made this structure. NEP89 quenched the two films, and PET-MAD relaxed them, and then, with every mass set to 25 u, melted the middle of the stack at 5000 K, held it at 3200 K for 4.5 ps, cooled it to 1400 K in 9 ps and then to 100 K, and relaxed it. r²SCAN at 500 eV (PAW, Γ point, dipole correction) then relaxed it for up to 12 steps, towards 0.12 eV/Å. Atoms tagged 0 stayed where the potentials put them, and those tagged 2 moved as one body. The undoped stacks' and crystalline oxides' values were calculated beforehand in the DFT code, with the same PAW files. A threshold shift is the vacuum step of a blank, which is the same stack with a layer of HfO₂, less this stack's.", "check_against_measurements": "This method missed its check: for six elements, differences between mean shifts were 0.32 V off, where 0.25 was allowed and predicting no change gives 0.44. That supports a large change's direction, and not its size. The other quantities are unchecked. No measured shift was compared for Mo. Measured with Y alone, in other stacks: −0.14 V for 0.1 nm of its oxide, and −0.22 V for 0.7 nm (Zheng et al., IEEE Transactions on Electron Devices, 2022).", "limits": "There is no silicon channel, gate metal or fixed charge, and the layer was put at the interface by hand. The potentials have no explicit long-range electrostatics. PET-MAD's energies favour large dipoles more than r²SCAN's do, so it probably exaggerates differences between layers. The slab's free faces can set its gap. The melt's height is fixed by an assumed volume for each oxide, which the added thickness mostly repeats.", "note": "This is one small glass. Its step scatters from glass to glass by 0.6 to 1.2 V, depending on the layer, so only the mean of many is a prediction. A state's shares are as the DFT code divides it among the atoms, and another division would give other shares.", "zero_of_the_shifts": "The blank only adds HfO₂ to HfO₂, which should shift nothing, yet its vacuum step lies 0.26 ± 0.05 V from that of the stack with no layer, for an unknown cause. So the zero of these shifts is unsure by about that much, and those from the blank were mostly more negative than the measured ones. This layer's mean shift is negative from the blank and positive from the stack with no layer, so the calculation doesn't show which way it moves a threshold.", "threshold_shift_of_all_cells_V": {"mean": -0.226, "standard_error": 0.074, "cells": 128, "mean_from_the_stack_with_no_layer": 0.039}, "r2SCAN": {"vacuum_step_hafnia_less_silica_eV": -0.869, "slab_gap_eV": 2.681, "highest_filled_state_shares": {"Si": 0.0, "O": 0.96, "Hf": 0.03, "Mo": 0.0, "Y": 0.01}, "lowest_empty_state_shares": {"Si": 0.0, "O": 0.36, "Hf": 0.04, "Mo": 0.59, "Y": 0.01}, "threshold_shift_V": -0.671, "largest_force_left_eV_per_angstrom": 0.275, "dopants": {"Mo": {"effective_coordination_number": 4.23, "oxygen_bond_angstrom": 1.805, "share_of_its_oxygens_on_Si": 0.11, "share_of_its_oxygens_on_Hf": 0.53}, "Y": {"effective_coordination_number": 5.35, "oxygen_bond_angstrom": 2.245, "share_of_its_oxygens_on_Si": 0.33, "share_of_its_oxygens_on_Hf": 0.39}}, "Si_O_Si_bridges": 45, "oxygens_on_one_Si": 6, "O_O_bonds": 0}, "structure_from_the_learned_potentials": {"cell_angstrom": [10.5, 10.5, 31.0], "elements": "Si O Si O O O O Si Si Si O Si Si O O O O O Si O O O Si Si O O Si O O Si Si O Si O O O O O Si O O Si O O O O O Si Si O O O O Si Si O O O O O O Si Si O O O O Si O Si O O O Hf Hf O Hf Hf O Hf Hf O O O O O O O O O Hf Hf Hf O O O O O O O Hf Hf Hf Hf O O O O Hf O O O Hf O O Hf O O O O O Hf O O O O O Hf O O O O Hf O Hf Hf Hf Hf O O O O O Hf O Mo O O O O Y Y O Mo O Mo O O O Mo O O O O Y Y O O O O", "tags": "11111001000011011001110101010110000100111000010100101100000111001011101122211121121121111122211112121112121211111212221211212212111211111211122111111111111111111111111111", "positions_angstrom": [[6.451, 6.881, 10.095], [2.858, 8.87, 12.395], [2.085, 4.328, 11.001], [5.096, 2.548, 10.714], [7.281, 0.273, 10.376], [4.228, 0.771, 6.42], [3.615, 0.023, 8.775], [10.499, 6.343, 10.611], [8.544, 1.323, 6.536], [1.654, 8.799, 7.04], [7.317, 7.693, 6.517], [6.32, 3.353, 6.572], [7.882, 4.795, 11.253], [7.491, 3.628, 10.165], [10.498, 6.438, 8.961], [6.563, 5.758, 11.305], [8.972, 5.941, 10.899], [3.289, 8.769, 6.871], [4.272, 9.977, 7.39], [6.982, 8.267, 10.648], [0.518, 10.11, 12.397], [0.791, 8.219, 13.996], [1.027, 1.058, 6.251], [5.999, 3.281, 9.569], [3.034, 5.487, 8.437], [4.922, 2.748, 13.433], [7.544, 6.204, 7.16], [0.609, 7.696, 11.302], [8.376, 9.32, 8.4], [4.143, 2.423, 12.052], [9.309, 2.797, 13.154], [3.107, 3.1, 7.546], [0.102, 6.146, 7.382], [7.594, 2.522, 5.988], [7.888, 10.376, 6.12], [10.23, 2.075, 11.99], [9.104, 5.886, 6.853], [1.35, 9.315, 8.582], [3.969, 10.009, 12.742], [9.84, 0.112, 10.193], [0.768, 5.142, 11.429], [2.081, 4.222, 8.081], [1.308, 1.248, 7.857], [0.946, 4.78, 7.074], [2.177, 1.953, 5.473], [3.848, 10.418, 14.387], [8.712, 1.345, 8.18], [6.982, 9.609, 11.538], [7.343, 9.203, 7.12], [6.665, 4.953, 6.58], [8.33, 1.716, 13.845], [1.139, 9.95, 5.993], [5.523, 9.724, 12.353], [4.09, 5.715, 9.598], [8.544, 0.18, 9.304], [5.803, 9.532, 7.512], [6.145, 2.661, 8.051], [0.892, 7.412, 6.732], [7.179, 6.339, 8.739], [2.707, 3.222, 11.984], [1.632, 3.702, 9.557], [0.321, 0.754, 11.267], [2.012, 0.276, 8.968], [4.918, 3.121, 5.735], [3.275, 5.44, 10.955], [10.025, 1.533, 5.891], [1.685, 0.89, 10.414], [1.222, 8.614, 12.51], [5.214, 4.635, 9.267], [3.613, 2.255, 6.246], [4.872, 7.115, 9.721], [8.117, 9.584, 12.641], [2.125, 9.552, 23.678], [9.131, 7.881, 24.808], [0.392, 5.444, 23.2], [0.387, 6.213, 21.283], [9.135, 2.543, 22.545], [5.626, 2.396, 18.567], [9.14, 4.455, 23.705], [3.721, 5.387, 19.304], [5.538, 7.804, 21.017], [7.381, 6.636, 24.936], [7.203, 0.796, 18.532], [7.41, 0.986, 22.398], [5.629, 1.489, 24.382], [7.387, 8.702, 21.383], [9.124, 9.742, 19.819], [1.933, 4.188, 19.47], [2.217, 1.724, 20.66], [5.727, 1.74, 20.592], [3.872, 0.153, 24.215], [7.373, 0.153, 24.227], [5.628, 7.889, 24.802], [2.103, 9.709, 20.021], [2.14, 6.814, 19.4], [0.763, 5.772, 17.229], [5.69, 4.331, 19.688], [3.883, 9.075, 25.518], [9.609, 7.142, 19.205], [9.131, 1.485, 24.398], [0.346, 0.225, 20.478], [9.166, 2.142, 18.329], [3.857, 0.145, 20.547], [3.891, 5.448, 23.198], [3.89, 3.53, 22.157], [2.13, 1.489, 24.38], [7.4, 6.076, 21.071], [2.12, 6.982, 23.001], [7.954, 9.838, 17.127], [3.936, 0.997, 22.403], [3.952, 1.104, 18.74], [5.573, 9.677, 20.072], [2.135, 2.586, 22.605], [5.642, 4.461, 23.695], [7.398, 5.954, 18.176], [0.37, 0.151, 24.225], [5.622, 6.981, 22.996], [3.881, 6.634, 24.939], [10.337, 3.421, 17.126], [0.377, 9.071, 25.527], [0.33, 8.857, 21.523], [7.347, 0.146, 20.507], [7.37, 9.074, 25.527], [3.937, 3.575, 18.101], [2.14, 4.459, 23.697], [0.382, 6.63, 24.945], [7.399, 3.559, 22.11], [7.396, 5.445, 23.198], [0.383, 3.524, 22.173], [2.583, 1.728, 16.562], [9.07, 1.697, 20.501], [5.63, 9.554, 23.666], [2.305, 2.336, 18.708], [6.765, 8.31, 17.665], [0.409, 5.633, 19.233], [9.195, 7.828, 20.995], [5.641, 2.559, 22.562], [2.127, 7.884, 24.807], [3.905, 6.129, 21.262], [5.088, 7.044, 19.182], [0.343, 0.998, 22.377], [9.134, 6.978, 23.0], [9.125, 9.548, 23.681], [2.074, 7.845, 21.108], [0.938, 0.612, 14.716], [7.488, 4.939, 19.496], [9.263, 4.38, 19.647], [9.411, 8.855, 16.17], [9.093, 0.995, 16.779], [0.544, 1.331, 18.72], [4.355, 4.308, 16.001], [9.274, 10.138, 14.299], [2.173, 4.406, 15.372], [2.378, 0.279, 15.584], [1.955, 9.435, 16.596], [0.433, 4.432, 15.718], [10.14, 5.826, 15.014], [4.44, 8.437, 16.366], [7.476, 3.301, 18.398], [5.36, 7.259, 17.142], [5.825, 6.048, 15.886], [7.142, 10.178, 15.41], [3.622, 0.89, 12.042], [3.83, 5.97, 17.372], [6.263, 1.475, 14.663], [0.589, 7.629, 16.078], [10.328, 3.32, 14.318], [8.408, 4.013, 12.57], [3.843, 8.754, 21.569], [5.663, 2.535, 16.426]]}, "structure_after_r2SCAN": {"cell_angstrom": [10.5, 10.5, 31.0], "elements": "Si O Si O O O O Si Si Si O Si Si O O O O O Si O O O Si Si O O Si O O Si Si O Si O O O O O Si O O Si O O O O O Si Si O O O O Si Si O O O O O O Si Si O O O O Si O Si O O O Hf Hf O Hf Hf O Hf Hf O O O O O O O O O Hf Hf Hf O O O O O O O Hf Hf Hf Hf O O O O Hf O O O Hf O O Hf O O O O O Hf O O O O O Hf O O O O Hf O Hf Hf Hf Hf O O O O O Hf O Mo O O O O Y Y O Mo O Mo O O O Mo O O O O Y Y O O O O", "tags": "11111001000011011001110101010110000100111000010100101100000111001011101122211121121121111122211112121112121211111212221211212212111211111211122111111111111111111111111111", "positions_angstrom": [[6.458, 6.832, 10.103], [3.001, 8.782, 11.901], [2.096, 4.262, 10.997], [5.154, 2.547, 10.732], [7.296, 0.271, 10.362], [4.228, 0.771, 6.42], [3.615, 0.023, 8.775], [10.508, 6.254, 10.596], [8.544, 1.323, 6.536], [1.654, 8.799, 7.04], [7.317, 7.693, 6.517], [6.32, 3.353, 6.572], [7.894, 4.746, 11.266], [7.514, 3.627, 10.128], [10.498, 6.438, 8.961], [6.58, 5.721, 11.324], [8.982, 5.887, 10.917], [3.289, 8.769, 6.871], [4.272, 9.977, 7.39], [7.053, 8.214, 10.589], [0.618, 9.957, 12.309], [1.396, 8.126, 13.873], [1.027, 1.058, 6.251], [6.016, 3.283, 9.564], [3.034, 5.487, 8.437], [4.906, 2.556, 13.461], [7.544, 6.204, 7.16], [0.651, 7.589, 11.254], [8.376, 9.32, 8.4], [4.174, 2.348, 12.033], [9.19, 2.613, 13.133], [3.107, 3.1, 7.546], [0.102, 6.146, 7.382], [7.594, 2.522, 5.988], [7.888, 10.376, 6.12], [10.196, 1.934, 12.005], [9.104, 5.886, 6.853], [1.35, 9.315, 8.582], [4.049, 9.869, 12.461], [9.851, 0.036, 10.165], [0.757, 5.041, 11.415], [2.081, 4.222, 8.081], [1.308, 1.248, 7.857], [0.946, 4.78, 7.074], [2.177, 1.953, 5.473], [3.949, 10.033, 14.122], [8.712, 1.345, 8.18], [7.111, 9.545, 11.465], [7.343, 9.203, 7.12], [6.665, 4.953, 6.58], [8.191, 1.493, 13.69], [1.139, 9.95, 5.993], [5.651, 9.704, 12.258], [4.081, 5.703, 9.612], [8.544, 0.18, 9.304], [5.803, 9.532, 7.512], [6.145, 2.661, 8.051], [0.892, 7.412, 6.732], [7.179, 6.339, 8.739], [2.743, 3.145, 11.954], [1.648, 3.668, 9.542], [0.328, 0.654, 11.255], [2.012, 0.276, 8.968], [4.918, 3.121, 5.735], [3.266, 5.396, 10.961], [10.025, 1.533, 5.891], [1.676, 0.896, 10.405], [1.427, 8.512, 12.33], [5.212, 4.63, 9.277], [3.613, 2.255, 6.246], [4.875, 7.093, 9.768], [8.235, 9.508, 12.557], [2.42, 8.833, 23.264], [9.426, 7.161, 24.394], [0.687, 4.725, 22.786], [0.659, 5.496, 20.856], [9.432, 1.835, 22.143], [5.905, 1.728, 18.206], [9.435, 3.735, 23.292], [3.991, 4.737, 18.903], [5.829, 7.104, 20.607], [7.676, 5.916, 24.522], [7.424, 0.135, 18.183], [7.717, 0.294, 22.002], [5.924, 0.769, 23.969], [7.686, 8.027, 20.988], [9.369, 9.037, 19.301], [2.222, 3.53, 19.161], [2.502, 1.007, 20.285], [6.007, 1.024, 20.224], [4.167, -0.566, 23.801], [7.668, -0.567, 23.813], [5.923, 7.17, 24.388], [2.378, 9.007, 19.612], [2.395, 6.113, 19.011], [1.115, 5.343, 16.871], [5.981, 3.655, 19.363], [4.178, 8.356, 25.104], [9.865, 6.398, 18.793], [9.426, 0.765, 23.984], [0.616, -0.478, 20.042], [9.514, 1.596, 17.972], [4.143, -0.567, 20.142], [4.186, 4.728, 22.784], [4.183, 2.816, 21.757], [2.425, 0.769, 23.966], [7.661, 5.431, 20.68], [2.415, 6.262, 22.588], [8.209, 9.177, 16.93], [4.225, 0.279, 21.999], [4.232, 0.436, 18.361], [5.866, 8.968, 19.67], [2.433, 1.868, 22.212], [5.937, 3.742, 23.281], [7.692, 5.244, 17.778], [0.665, -0.569, 23.812], [5.917, 6.262, 22.582], [4.176, 5.914, 24.525], [10.684, 3.092, 17.084], [0.672, 8.351, 25.113], [0.575, 8.161, 21.076], [7.623, -0.536, 20.125], [7.666, 8.354, 25.113], [4.231, 2.941, 17.791], [2.436, 3.739, 23.283], [0.677, 5.91, 24.531], [7.693, 2.857, 21.692], [7.691, 4.726, 22.784], [0.681, 2.806, 21.774], [2.917, 1.287, 16.245], [9.376, 0.982, 20.091], [5.925, 8.834, 23.252], [2.603, 1.702, 18.382], [6.993, 7.613, 17.169], [0.644, 4.861, 18.835], [9.459, 7.103, 20.575], [5.934, 1.85, 22.168], [2.422, 7.165, 24.393], [4.223, 5.432, 20.851], [5.373, 6.37, 18.741], [0.624, 0.269, 21.958], [9.429, 6.258, 22.586], [9.42, 8.829, 23.267], [2.34, 7.151, 20.698], [1.06, 0.389, 14.587], [7.74, 4.264, 19.132], [9.487, 3.677, 19.415], [9.686, 8.378, 15.825], [9.359, 0.446, 16.432], [0.857, 0.676, 18.314], [4.624, 3.602, 15.573], [9.427, 10.011, 14.274], [2.384, 3.687, 15.033], [2.501, -0.146, 15.341], [2.142, 9.087, 16.465], [0.742, 4.067, 15.483], [10.789, 5.502, 14.557], [4.604, 7.748, 15.902], [7.754, 2.638, 18.012], [5.557, 6.582, 16.68], [6.069, 5.386, 15.45], [7.355, 9.696, 15.268], [3.695, 0.809, 11.909], [4.066, 5.31, 16.947], [6.248, 0.75, 14.354], [0.935, 7.262, 15.817], [10.163, 2.987, 14.381], [8.396, 3.907, 12.555], [4.122, 8.044, 21.15], [5.855, 1.843, 16.116]]}, "run_times": ["melt and quench of 2 cells with the learned potential PET-MAD, 64 runs (170 atoms): 2,051 to 5,493 s each on 4 vCPUs (AMD EPYC, Intel Xeon).", "r²SCAN relaxation, 128 runs (170 atoms): 131 to 1,350 s each on 16 vCPUs (AMD EPYC, Intel Xeon).", "HSE06 single point, 4 runs (170 atoms): 487 to 845 s each on 16 vCPUs (AMD EPYC, Intel Xeon)."]}